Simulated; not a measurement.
{"formula": "LaHP2O7·3H2O", "space_group": "Aea2", "property": "effective masses", "method": {"name": "r²SCAN+rVV10 without spin–orbit coupling or phonons, as the bare bands' conductivity masses, averaged over each edge's carriers at 300 K", "program": "The DFT code and BoltzTraP2 26.3.1", "known_error": "We have no test on bands as narrow as its electrons', whose masses depend strongly on the functional, and whose real carriers often hop as small polarons, while in our tests the holes' masses of nine semiconductors were 13% off HSE06's."}, "notes": ["The layers lie in the ac plane.", "A carrier's mass is the harmonic mean over directions.", "The distance to the next band is the least at one k-point, among the states within 0.1 eV of the edge.", "A density-of-states mass gives the effective density of states at 300 K, and can lie under the conductivity mass where a band isn't parabolic.", "Values are capped at 50 mₑ. A heavier mass is only rough, and the interpolation's noise can make it far too light.", "The remaining notes are on the crystal's structure and ground state.", "The gap in r²SCAN+rVV10 is typically 20 to 30% too narrow, by our tests."], "values": {"electron_mass_mₑ": 15, "electron_masses_by_direction_mₑ": {"along a": 12, "along c": 12, "along b": 34}, "electron_mass_within_layers_mₑ": 12, "electron_density_of_states_mass_mₑ": 4.9, "effective_density_of_conduction_states_at_300_K_per_cm3": 2.7e+20, "conduction_bottom_at": "Γ", "distance_to_the_next_conduction_band_eV": 0.0, "hole_mass_mₑ": 2.8, "hole_masses_by_direction_mₑ": {"along c": 1.7, "along a": 2.0, "along b": "over 50"}, "hole_mass_within_layers_mₑ": 1.9, "hole_density_of_states_mass_mₑ": 4.1, "effective_density_of_valence_states_at_300_K_per_cm3": 2e+20, "valence_top_at": "Γ", "distance_to_the_next_valence_band_eV": 0.03}, "structure": {"cell": {"a": 13.551, "b": 18.19, "c": 6.769}, "sites": [["La", "8b", 0.0701, 0.2077, 0.0026], ["H", "8b", 0.0856, 0.3852, 0.0797], ["H", "8b", 0.0461, 0.3812, 0.861], ["H", "8b", 0.114, 0.0501, 0.772], ["H", "8b", 0.0848, 0.114, 0.6299], ["H", "8b", 0.159, 0.0673, 0.2104], ["H", "8b", 0.2106, 0.1365, 0.2984], ["H", "8b", 0.2612, -0.0362, 0.2015], ["P", "8b", 0.1392, 0.4227, 0.503], ["P", "8b", 0.1648, 0.2694, 0.4958], ["O", "8b", 0.0386, 0.4039, 0.5809], ["O", "8b", 0.0451, 0.3566, 0.9891], ["O", "8b", 0.0968, 0.2559, 0.671], ["O", "8b", 0.0975, 0.273, 0.3146], ["O", "8b", 0.1177, 0.1034, 0.7545], ["O", "8b", 0.1412, 0.4505, 0.2918], ["O", "8b", 0.1477, 0.1182, 0.2499], ["O", "8b", 0.1934, 0.4782, 0.6423], ["O", "8b", 0.2098, 0.3517, 0.5196], ["O", "8b", 0.2475, 0.2201, 0.9792]], "relaxed_in": "r²SCAN+rVV10", "starting_structure": "a measured one from the Crystallography Open Database"}, "ground_state": {"method": "r²SCAN+rVV10", "program": "dft", "energy_above_hull_meV_per_atom": 19, "magnetic_order": "none"}, "notes_on_the_results": {"notes": ["Holes, whose edge lies at Γ: 1.69 mₑ along c, 2.04 along a and 1400 along b, with a harmonic mean of 2.78. Within the layers the mass runs from 1.69 mₑ along c to 2.04 along a, with a harmonic mean of 1.85. Their density-of-states mass, with all bands and valleys, is 4.05 mₑ. At the edge's own wavevector, the next band lies 0.29 eV lower. Among the states within 0.1 eV of the edge, that vertical distance falls to about 0.03 eV."]}, "run_times": {"this_property": ["r²SCAN+rVV10 single point with band energies, 6 runs (80 atoms, 12 k-points): from 75 s (bands at 18 k-points) to 19 min (bands at 230 k-points) on 16 vCPUs, summing to 61 min.", "BoltzTraP2, band interpolation and Boltzmann transport (80 atoms, 39 bands, 428 irreducible k-points): 18 s on 4 vCPUs (AMD EPYC).", "Together these used 16 vCPU-hours."]}}